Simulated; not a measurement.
{"formula": "CsHoS2", "space_group": "P6_3/mmc", "property": "effective masses", "method": {"name": "r²SCAN+rVV10 without spin–orbit coupling or phonons, as the bare bands' conductivity masses, averaged over each edge's carriers at 300 K", "program": "Our DFT code and BoltzTraP2 26.3.1", "known_error": "We have no test with 4f electrons in the core, and in our tests against HSE06 with spin–orbit coupling, r²SCAN's mean masses were 8% off for the electrons of 12 semiconductors and 13% off for the holes of nine, which were mostly too light."}, "notes": ["A carrier's mass is the harmonic mean over directions.", "The distance to the next band is the least at one k-point, among the states within 0.1 eV of the edge.", "Real 4f levels, which are left out, can lie within the gap, and then take the place of a band edge.", "Spin–orbit coupling splits a degenerate valence top, and can make the holes' density-of-states mass lighter.", "The remaining notes are on the crystal's structure and ground state.", "Ho is calculated as trivalent, with its 4f electrons held in the core, so their moment and levels are left out. Its PAW file is pslibrary's, regenerated with an added f projector that was set by agreement with VASP.", "The gap in r²SCAN+rVV10 is usually too narrow, but the 4f levels that are left out, above all Pr's and Tb's, can really lie inside a wide gap, and make the real one narrower still."], "values": {"electron_mass_mₑ": 0.48, "electron_masses_by_direction_mₑ": {"in the ab plane": 0.46, "along c": 0.54}, "electron_density_of_states_mass_mₑ": 1.1, "effective_density_of_conduction_states_at_300_K_per_cm3": 3e+19, "conduction_bottom_at": "M", "distance_to_the_next_conduction_band_eV": 0.35, "hole_mass_mₑ": 1.2, "hole_masses_by_direction_mₑ": {"in the ab plane": 0.84, "along c": 11}, "hole_density_of_states_mass_mₑ": 3.6, "effective_density_of_valence_states_at_300_K_per_cm3": 1.7e+20, "valence_top_at": "Γ", "distance_to_the_next_valence_band_eV": 0.0}, "structure": {"cell": {"a": 4.032, "c": 15.997}, "sites": [["Cs", "2c", "1/3", "2/3", 0.25], ["Ho", "2a", 0, 0, 0], ["S", "4f", "1/3", "2/3", 0.5913]], "relaxed_in": "r²SCAN+rVV10", "starting_structure": "a calculated one from the Materials Project"}, "ground_state": {"method": "r²SCAN+rVV10", "program": "our DFT code", "energy_above_hull_meV_per_atom": 0, "magnetic_order_without_4f_moments": "none"}, "notes_on_the_results": {"notes": ["Two bands meet at the valence top."]}, "run_times": {"this_property": ["Our DFT code, r²SCAN+rVV10 single point with band energies, 2 runs (8 atoms, 72 k-points): 11 s (bands at 28 k-points) and 16 s (bands at 61 k-points) on 4 vCPUs (AMD EPYC).", "Our DFT code, r²SCAN+rVV10 single point with band energies, 4 runs (8 atoms, 72 k-points): from 7 s (bands at 117 k-points) to 14 s (bands at 320 k-points) on 16 vCPUs (AMD EPYC), summing to 38 s.", "BoltzTraP2, band interpolation and Boltzmann transport (8 atoms, 8 bands, 348 irreducible k-points): 28 s on 4 vCPUs (AMD EPYC).", "Together these used 14 vCPU-minutes."]}}